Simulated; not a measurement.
{"formula": "CaSiO3", "space_group": "C2/c", "property": "elastic stiffness", "method": {"name": "r²SCAN, from the stresses under strains of about 1% with the atoms relaxed, at 0 K", "program": "dft", "known_error": "In our tests of r²SCAN on semiconductors and insulators without moments, the bulk modulus was typically 6% from the measured one (167 crystals), and the shear modulus 4%, mostly too high (57)."}, "notes": ["The constants are the independent ones, in Voigt's notation, with x along a and y in the plane of a and b.", "The first three moduli are a polycrystal's, as Hill's means of Reuss's and Voigt's bounds, and they give the sound speeds and the Debye temperature. The hydrostatic bulk modulus is a single crystal's, in the limit of zero pressure. The minimum conductivity is Cahill's estimate of what vibrations alone would carry in the same solid fully disordered, at high temperature, and isn't the crystal's.", "An elastically stable crystal can still have unstable vibrations.", "The remaining notes are on the crystal's structure and ground state.", "A crystal with this formula and space group has been made, but this one began from another, predicted structure, and needn't have the same arrangement of atoms.", "The gap in r²SCAN is typically 20 to 30% too narrow, by our tests."], "caution": "Some of these results are doubtful; see the notes after them.", "structure": {"cell": {"a": 10.131, "b": 9.532, "c": 5.335, "beta": 104.09}, "sites": [["Ca", "4e", 0, 0.0974, 0.25], ["Ca", "4e", 0, 0.6941, 0.25], ["Si", "8f", 0.2118, 0.4098, 0.2503], ["O", "8f", 0.1254, 0.0996, 0.671], ["O", "8f", 0.1319, 0.2686, 0.1594], ["O", "8f", 0.1565, 0.4807, 0.4955]], "relaxed_in": "r²SCAN", "starting_structure": "a calculated one from the Alexandria database"}, "values": {"bulk_modulus_GPa": 80.3, "shear_modulus_GPa": 44.1, "young_modulus_GPa": 112, "poisson_ratio": 0.27, "elastically_stable": true, "elastic_constants_GPa": {"C11": 164, "C12": 69.5, "C13": 43.9, "C22": 134, "C23": 53.9, "C33": 241, "C44": 63.3, "C55": 27.5, "C66": 60.3, "C15": 29.8, "C25": 9.0, "C35": 49.1, "C46": -2.2}, "density_g_per_cm3": 3.09, "hydrostatic_bulk_modulus_GPa": 63.4, "bulk_modulus_bounds_GPa": [63.4, 97.1], "shear_modulus_bounds_GPa": [33.1, 55.0], "universal_anisotropy_index": 3.8, "bulk_over_shear_modulus": 1.82, "young_moduli_along_x_y_z_GPa": [99.9, 92.6, 136], "linear_compressibilities_along_x_y_z_per_TPa": [6.78, 2.72, 6.27], "longitudinal_sound_speed_km_per_s": 6.71, "transverse_sound_speed_km_per_s": 3.78, "mean_sound_speed_km_per_s": 4.2, "debye_temperature_K": 539, "minimum_lattice_thermal_conductivity_W_per_m_K": 1.5}, "measured": ["Measured on CaSiO3 (wollastonite, P-1): Debye temperature 594 K (from elastic constants).", "Measured: bulk modulus 86 GPa (single crystal, single-crystal X-ray diffraction in a diamond-anvil cell to 9.94 GPa).", "Measured on CaSiO3 (phase not stated): density 2.92 g/cm³.", "Measured on CaSiO3 (phase not stated): density 2905 kg/m³.", "Measured on CaSiO3 (phase not stated): density 2.9 g/cm³.", "Measured on CaSiO3 (wollastonite, P-1): longitudinal speed of sound 7.48 km/s.", "Measured on CaSiO3 (wollastonite, P-1): transverse speed of sound 4.26 km/s."], "ground_state": {"method": "r²SCAN", "program": "dft", "energy_above_hull_meV_per_atom": 41, "magnetic_order": "none"}, "notes_on_the_results": {"notes": ["The crystal is so anisotropic that its polycrystal's moduli are only a rough guide.", "The remaining notes are on the crystal's structure and ground state.", "The crystal lies 41 meV per atom above another structure of this formula, a measured one (COD 9005777) in space group P-1."]}, "run_times": {"this_property": ["r²SCAN relaxation in a fixed cell for the elastic constants, 9 runs (20 atoms, 75 k-points): from 11 s (5 steps) to 42 s (6 steps) on 16 vCPUs (Intel Xeon), summing to 3.4 min."]}}